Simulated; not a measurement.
{"formula": "Ba7Ca2Mn3V2O20", "space_group": "R-3m", "property": "Bader charges", "method": {"name": "r²SCAN+U (U = 1.7 eV on Mn and 1 eV on V), with Bader's analysis of the density", "program": "our DFT code", "known_error": "In our tests on over 100 crystals, our DFT code's and VASP's mean charges of an element differed by 0.01 e in the median, and by about 0.3 e at most, in perchlorates, where our DFT code's match a calculation with all the electrons."}, "notes": ["Sites are numbered by element in the order of the structure's list, and are given only where an element's atoms differ by 0.05 e or more.", "A Bader charge is not an oxidation state: in a salt it's usually smaller, and in an alloy it also counts how the atoms share the space.", "Our own script averages the atoms' charges, and gives any maximum of the density on a bond between two like atoms of a non-metal or metalloid to those atoms.", "The remaining notes are on the crystal's structure and ground state.", "In our tests on oxides, the gap in r²SCAN with a U missed measured ones by 0.5 eV on average, and was about as often too wide as too narrow.", "r²SCAN+U can choose the wrong magnetic order, or give one to a crystal that really has none."], "values": {"mean_charges_e": {"Ba": 1.6, "Ca": 1.55, "Mn": 1.95, "V": 2.24, "O": -1.23}, "charges_of_unlike_sites_e": {"Ba1": 1.66, "Ba2": 1.61, "Ba3": 1.59, "Ba4": 1.58, "O1": -1.12, "O2": -1.23, "O3": -1.3, "O4": -1.21}, "mean_basin_volumes_Å3": {"Ba": 23.4, "Ca": 11.1, "Mn": 6.6, "V": 7.4, "O": 14.3}}, "structure": {"cell": {"a": 5.839, "c": 51.516}, "sites": [["Ba", "3a", 0, 0, 0], ["Ba", "6c", 0, 0, 0.1456], ["Ba", "6c", 0, 0, 0.2264], ["Ba", "6c", 0, 0, 0.3885], ["Ca", "6c", 0, 0, 0.0746], ["Mn", "3b", 0, 0, 0.5], ["Mn", "6c", 0, 0, 0.451], ["V", "6c", 0, 0, 0.3029], ["O", "6c", 0, 0, 0.3355], ["O", "18h", 0.1462, 0.8538, 0.4768], ["O", "18h", 0.1527, 0.8473, 0.5689], ["O", "18h", 0.1594, 0.8406, 0.7088]], "relaxed_in": "r²SCAN+U (U = 1.7 eV on Mn and 1 eV on V)", "starting_structure": "a calculated one from the Materials Project"}, "ground_state": {"method": "r²SCAN+U", "program": "our DFT code", "energy_above_hull_meV_per_atom": 0, "magnetic_order": "antiferromagnetic"}, "run_times": {"this_property": ["Our DFT code, r²SCAN+U single point with Bader charges (68 atoms, 50 k-points, spin-polarised): 5.1 min on 16 vCPUs (AMD EPYC)."]}}